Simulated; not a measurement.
{"formula": "ScMo2Al", "space_group": "F-43m", "property": "orbital make-up of the electronic states", "method": {"name": "r²SCAN, with Löwdin's projections of the states", "program": "our DFT code", "known_error": "In our tests on 61 crystals, our DFT code and VASP agreed within 0.05 eV on a centre and 1 point on a share nine times in ten, but another choice of orbitals often changes a share by 10 to 60% of itself, and typically moves a centre by 0.1 eV, or by 0.3 for an early metal's d and 0.7 for a metal's p."}, "notes": ["Our DFT code projects the states on free atoms' orbitals, made orthogonal by Löwdin's method, and our own script averages over energy, so counts and shares are approximate.", "A shell's centre is the mean energy of the middle 80% of its filled states, over all its element's atoms, and its marks are the means around their 10% and 90% points. Its count includes its share of the bonds, so a formally empty shell has one too.", "Energies are from the Fermi level, and states are counted down to −17 eV. A shell may have gaps between its marks, so its centre is a mean and needn't be a level. Weight in a distant band can pull a mark far out, and the centre too.", "Densities of states are of both spins, and are converged to about 5%, except beside narrow peaks and in dips. Those at the Fermi level are averaged over about 0.1 eV, so beside a steep edge they take in its tail.", "The rest of the states lies in shells that aren't named, such as most elements' outer s, or in no orbital, as between the atoms. Most metals' empty p shells aren't projected on, so their neighbours' counts and shares take in part of that weight.", "The d shell of Sc is wide enough to take in part of the neighbours' states, so its weight in the filled states and at the Fermi level can be too high."], "caution": "Some of these results are doubtful; see the notes after them.", "values": {"filled_shells": {"Sc 3d": {"electrons_per_atom": 1.9, "centre_eV": -1.88, "lower_mark_eV": -4.3, "upper_mark_eV": -0.3}, "Mo 4d": {"electrons_per_atom": 5.3, "centre_eV": -1.81, "lower_mark_eV": -3.6, "upper_mark_eV": -0.5}, "Al 3p": {"electrons_per_atom": 2.4, "centre_eV": -2.37, "lower_mark_eV": -4.1, "upper_mark_eV": -0.5}}, "states_at_the_fermi_level_per_eV_per_atom": 0.044, "mean_states_per_eV_per_atom_in_ranges_from_the_fermi_level": {"−1.5 to 0 eV": 1.02, "−0.3 to 0 eV": 0.88, "0 to 0.3 eV": 0.031, "0 to 1.5 eV": 0.51}, "shares_at_the_fermi_level_percent": {"Mo 4d": 67, "Sc 3d": 16, "Al 3p": 9, "the rest": 8}, "states_at_the_fermi_level_per_eV_per_atom_of_its_element": {"Sc 3d": 0.028, "Mo 4d": 0.059, "Al 3p": 0.016}}, "structure": {"cell": {"a": 6.414}, "sites": [["Sc", "4a", 0, 0, 0], ["Mo", "4b", 0.5, 0.5, 0.5], ["Mo", "4c", 0.25, 0.25, 0.25], ["Al", "4d", 0.75, 0.75, 0.75]], "relaxed_in": "r²SCAN", "starting_structure": "a calculated one from the Open Quantum Materials Database"}, "ground_state": {"method": "r²SCAN", "program": "our DFT code", "energy_above_hull_meV_per_atom": 70, "magnetic_order": "none"}, "notes_on_the_results": {"notes": ["Averaged over about 0.1 eV, the curve that gives the ranges' means has 0.257 at its own Fermi level, so the figures at the Fermi level depend much on how the states are smeared and sampled.", "Within 1.5 eV of the Fermi level the density of states, per eV and atom and averaged over about 0.1 eV, is highest (1.79) at the lower end of that range. Within 1.5 eV of the Fermi level it is lowest (0.021) at +0.15 eV.", "The remaining notes are on the crystal's structure and ground state.", "The ground state's bands, in r²SCAN, touch or overlap only slightly, and that functional can close a real gap."]}, "run_times": {"this_property": ["Our DFT code, r²SCAN single point with density of states (4 atoms, 10×10×10 k-mesh, 18×18×18 k-mesh for the density of states): 28 s on 4 vCPUs (Intel Xeon)."]}}